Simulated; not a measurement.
{"formula": "Ba2V3O8(OH)", "space_group": "P2_1/m", "property": "relaxed structure and formation energy", "method": {"name": "r²SCAN+U (U = 1 eV on V)", "program": "dft", "known_error": "On oxides and halides with a U in our tests, it missed measured formation enthalpies by 0.03 eV per atom and volumes by 1% on average. Its competing phases and elements may have used any of our builds. Put on one zero, their energies agreed within 0.13 meV per atom in nine of ten, but about one magnetic run in fifty ended in another state."}, "notes": ["A learned potential took the relaxation's first steps, and DFT finished it. No distortion of lower symmetry was looked for, except any that an order of spins or orbitals brings, so the crystal may be unstable against one.", "The hull is built from a list of measured and predicted phases of these elements, in the same method. Most of those were relaxed by a learned potential and then loosely by DFT, which in a few left the potential's cell as it was.", "The energies of the metals with a U, and of O₂, F₂ and Cl₂, each have a shift that is fitted to measured formation enthalpies.", "A label such as Ba1 counts that element's sites, in the structure's order.", "The formation energy is relative to bcc Ba, V's fitted energy, O₂'s fitted energy and H₂ molecules.", "Our list of phases has no other structure of this formula, so none was compared.", "In our tests on oxides, the gap in r²SCAN with a U missed measured ones by 0.5 eV on average, and was about as often too wide as too narrow.", "r²SCAN+U can choose the wrong magnetic order, or give one to a crystal that really has none."], "caution": "Some of these results are doubtful; see the notes after them.", "values": {"formation_energy_eV_per_atom": -2.734, "energy_above_hull_meV_per_atom": 0, "band_gap_eV": 1.65, "gap_is_direct": false, "least_direct_gap_eV": 1.68, "density_g_per_cm3": 4.63, "volume_Å3_per_atom": 13.68, "magnetic_order": "antiferromagnetic", "kind_of_order_is_decided_in_this_method": true, "net_moment_μB_per_formula_unit": 0.0, "dimensions_of_bonding": 3, "is_polar": false, "nearest_neighbours_Å": {"O–H": 0.99, "V–O": 1.67, "Ba–O": 2.71}, "neighbours": {"Ba1": "8 O at 2.71 to 3.06 Å [4 more O at 3.57 to 3.59 Å]", "Ba2": "11 O at 2.71 to 3.15 Å", "V1": "6 O (2 at 1.99, 2 at 2.00 and 2 at 2.09 Å) [VO₆ octahedron, angles 82 to 98°]", "V2 and V3": "4 O at 1.67 to 1.80 Å [VO₄ tetrahedron, angles 106 to 113°]", "O1": "3 V (1 at 1.80 and 2 at 2.09 Å) and 1 Ba at 2.95 Å", "O2": "1 V at 1.67 Å and 4 Ba (1 at 2.75, 1 at 2.96 and 2 at 3.15 Å)", "O3": "1 V at 1.68 Å and 1 Ba at 2.79 Å", "O4": "1 H at 0.99 Å, 2 V at 2.00 Å (V–O–V 101°) and 1 Ba at 2.94 Å", "O5": "1 V at 1.67 Å and 2 Ba at 2.73 and 3.06 Å", "O6": "2 V at 1.76 and 1.99 Å (124° apart) and 2 Ba at 2.75 and 2.92 Å", "O7": "1 V at 1.69 Å and 3 Ba (2 at 2.71 and 1 at 2.88 Å)", "H": "1 O at 0.99 Å, facing 1 O at 1.76 Å (O–H···O 177°)"}, "shortest_distances_of_other_pairs_Å": {"V–V": 3.08, "Ba–V": 3.52}, "lowest_mixture_of_other_formulas": [{"formula": "Ba2V2O7", "space_group": "P-1", "share_of_atoms": 0.733, "formation_energy_eV_per_atom": -2.956, "structure_is_from": "the Materials Project"}, {"formula": "VO(OH)", "space_group": "Pnma", "share_of_atoms": 0.267, "formation_energy_eV_per_atom": -2.012, "structure_is_from": "the Materials Project"}], "energy_above_that_mixture_meV_per_atom": -30}, "measured": ["Measured at an unlisted temperature: a = 7.878 Å, b = 6.137 Å, c = 9.184 Å and β = 113.07° (Sanjeewa et al., Inorganic Chemistry, 2015; COD 4343620). The relaxed volume is 0.5% larger. In the measured cell, the relaxed fractional coordinates put every atom but H within 0.04 Å of its measured place, and every H within 0.13 Å. A measured place of H is often rough, above all where it was found with X-rays, which hardly see H and put it too near the atom that it is bonded to.", "Measured: volume 13.62 Å³/atom (293 K, diffraction)."], "structure": {"cell": {"a": 7.887, "b": 6.154, "c": 9.18, "beta": 112.9}, "sites": [["Ba", "2e", 0.2624, 0.25, 0.7546], ["Ba", "2e", 0.6778, 0.25, 0.5878], ["V", "2a", 0, 0, 0], ["V", "2e", 0.0484, 0.25, 0.3339], ["V", "2e", 0.4361, 0.25, 0.1711], ["O", "2e", 0.1934, 0.25, 0.0483], ["O", "2e", 0.2699, 0.25, 0.4577], ["O", "2e", 0.5516, 0.25, 0.0507], ["O", "2e", 0.8243, 0.25, 0.9357], ["O", "2e", 0.9228, 0.25, 0.4447], ["O", "4f", 0.0071, 0.0125, 0.2189], ["O", "4f", 0.498, 0.03, 0.2909], ["H", "2e", 0.7229, 0.25, 0.9731]], "relaxed_in": "r²SCAN+U (U = 1 eV on V)", "before_relaxation": {"source": "a measured one from the Crystallography Open Database", "space_group": "P2_1/m", "cell": {"a": 7.878, "b": 6.137, "c": 9.184, "beta": 113.07}, "sites": [["Ba", "2e", 0.2618, 0.25, 0.7564], ["Ba", "2e", 0.681, 0.25, 0.5907], ["V", "2a", 0, 0, 0], ["V", "2e", 0.0467, 0.25, 0.334], ["V", "2e", 0.4367, 0.25, 0.1736], ["O", "2e", 0.192, 0.25, 0.0484], ["O", "2e", 0.2682, 0.25, 0.4579], ["O", "2e", 0.5514, 0.25, 0.0541], ["O", "2e", 0.824, 0.25, 0.9327], ["O", "2e", 0.9214, 0.25, 0.444], ["O", "4f", 0.0062, 0.0107, 0.2197], ["O", "4f", 0.4995, 0.0296, 0.293], ["H", "2e", 0.739, 0.25, 0.974]]}}, "notes_on_the_results": {"notes": ["Through its 8 O, Ba1 shares faces with 2 Ba, edges with 2 Ba and 4 V, and corners with 4 V. Through its 11 O, Ba2 shares faces with 4 Ba, edges with 2 Ba and 5 V, and corners with 2 Ba and 4 V. Through its 6 O, V1 shares edges with 4 Ba and 2 V, and corners with 4 V (V–O–V 124 to 130°). Through its 4 O, V2 shares edges with 3 Ba, and corners with 4 Ba and 2 V (V–O–V 124°). Through its 4 O, V3 shares edges with 2 Ba, and corners with 4 Ba and 2 V (V–O–V 130°).", "The relaxed crystal is itself among the listed phases, one from the Materials Project, and the Materials Project or the COD lists a sample in its space group.", "Occupations of the d shells' natural orbitals, out of 1 for each spin, with U = 1 eV on V: V1, majority 0.98 × 2, 0.26, 0.21, 0.13 and minority 0.23, 0.19, 0.10, 0.08, 0.06; V2, 0.37, 0.35 × 2, 0.30, 0.28 in both spins; V3, 0.36 × 2, 0.33, 0.30, 0.28 in both spins.", "The electrons with a U may settle in several states, and this is the lowest that a search found in this cell.", "The band gap is indirect, from the zone-boundary point k = (0, 0.5, 0) to Γ. The least direct gap lies at Γ. Here k is in the reciprocal axes of the conventional cell."]}, "run_times": {"relaxation_and_ground_state": ["The learned potential PET-OMat, first guess at the structure, which DFT may not use (30 atoms): 10 s on 4 vCPUs (AMD EPYC).", "r²SCAN+U single point, 16 runs (spin-polarised): from 9 s (30 atoms, 18 k-points, light settings) to 58 s (30 atoms, 100 k-points) on 16 vCPUs (AMD EPYC), summing to 6.2 min.", "r²SCAN+U single point, 5 runs: from 16 s (30 atoms, 24 k-points, light settings) to 1.9 min (60 atoms, 12 k-points, spin-polarised, light settings) on 4 vCPUs, summing to 5.6 min.", "r²SCAN+U search for the lowest filling of the orbitals, 2 runs (30 atoms, 9 k-points, spin-polarised, light settings): 34 s to 11 min each on 4 vCPUs (AMD EPYC).", "r²SCAN+U relaxation, 2 runs (30 atoms, 24 k-points, spin-polarised): 38 s (5 steps) and 42 s (7 steps) on 16 vCPUs (AMD EPYC).", "r²SCAN+U single point with band energies, 2 runs (30 atoms, 100 k-points, spin-polarised): 62 s (bands at 61 k-points) and 78 s (bands at 111 k-points) on 16 vCPUs (AMD EPYC).", "Together these used 3.8 vCPU-hours."]}}